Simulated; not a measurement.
{"material": "amorphous SiO₂/largely crystalline HfO₂ with an oxide layer of 75% Ga and 25% Sm", "family": "dipole layers between amorphous silica and largely crystalline hafnia", "design": {"dopant": "Ga", "codopant": "Sm", "share": 25}, "added_cations_1e14_per_cm2": {"Ga": 5.44, "Sm": 1.81}, "method": "Learned potentials made this structure. NEP89 quenched the two films, and PET-MAD relaxed them, and then, with every mass set to 25 u, melted the middle of the stack at 5000 K, held it at 3200 K for 4.5 ps, cooled it to 1400 K in 9 ps and then to 100 K, and relaxed it. r²SCAN in our DFT code at 500 eV (PAW, Γ point, dipole correction) then relaxed it for up to 12 steps, towards 0.12 eV/Å. Atoms tagged 0 stayed where the potentials put them, and those tagged 2 moved as one body. The undoped stacks' and crystalline oxides' values were calculated beforehand in our DFT code, with the same PAW files. A threshold shift is the vacuum step of a blank, which is the same stack with a layer of HfO₂, less this stack's. The learned potential is poor for open 4f shells, so it melted Y in place of Sm, and only the DFT relaxation tells the two apart. There Sm is trivalent, with its 4f electrons held in the core, so their levels are left out of the gap.", "check_against_measurements": "This method missed its check: for six elements, differences between mean shifts were 0.32 V off, where 0.25 was allowed and predicting no change gives 0.44. That supports a large change's direction, and not its size. The other quantities are unchecked. No measured shift was compared for Ga. No measured shift was compared for Sm.", "limits": "There is no silicon channel, gate metal or fixed charge, and the layer was put at the interface by hand. The potentials have no explicit long-range electrostatics. PET-MAD's energies favour large dipoles more than r²SCAN's do, so it probably exaggerates differences between layers. The slab's free faces can set its gap. The melt's height is fixed by an assumed volume for each oxide, which the added thickness mostly repeats.", "note": "This is one small glass. Its step scatters from glass to glass by 0.6 to 1.2 V, depending on the layer, so only the mean of many is a prediction. A state's shares are as our DFT code divides it among the atoms, and another division would give other shares.", "caution": "Some of these results are doubtful; see the notes after them.", "zero_of_the_shifts": "The blank only adds HfO₂ to HfO₂, which should shift nothing, yet its vacuum step lies 0.26 ± 0.05 V from that of the stack with no layer, for an unknown cause. So the zero of these shifts is unsure by about that much, and those from the blank were mostly more negative than the measured ones. This layer's mean shift is negative from the blank and positive from the stack with no layer, so the calculation doesn't show which way it moves a threshold.", "threshold_shift_of_all_cells_V": {"mean": -0.118, "standard_error": 0.086, "cells": 127, "mean_from_the_stack_with_no_layer": 0.145}, "r2SCAN": {"vacuum_step_hafnia_less_silica_eV": -2.06, "slab_gap_eV": 3.954, "highest_filled_state_shares": {"Si": 0.03, "O": 0.95, "Hf": 0.0, "Ga": 0.0, "Sm": 0.02}, "lowest_empty_state_shares": {"Si": 0.02, "O": 0.53, "Hf": 0.25, "Ga": 0.2, "Sm": 0.01}, "threshold_shift_V": 0.819, "largest_force_left_eV_per_angstrom": 0.09, "dopants": {"Ga": {"effective_coordination_number": 4.01, "oxygen_bond_angstrom": 1.877, "share_of_its_oxygens_on_Si": 0.45, "share_of_its_oxygens_on_Hf": 0.55}, "Sm": {"effective_coordination_number": 5.6, "oxygen_bond_angstrom": 2.392, "share_of_its_oxygens_on_Si": 0.58, "share_of_its_oxygens_on_Hf": 0.58}}, "Si_O_Si_bridges": 41, "oxygens_on_one_Si": 14, "O_O_bonds": 0}, "structure_from_the_learned_potentials": {"cell_angstrom": [10.5, 10.5, 29.0], "elements": "Si Si O O O O Si Si O Si Si Si O O Si O O O O O Si Si Si O Si Si O O Si Si O Si O O O O O Si Si O O O O O O O O O O O Si O Si O O O Si O O O Si O O O O O O O O Si Si O O O O O Hf Hf Hf O O O Hf O O O O O Hf O Hf O Hf O O O O Hf O O Hf O Hf Hf Hf O O Hf Hf O Hf O O O O O Hf O O O O O Hf Hf Hf O Hf O Hf O O O O O O Hf O O O O O Hf O Hf O Ga Sm O O O O O Sm Ga O O O Ga Ga Ga O O O Ga", "tags": "11101110100010000010101010011111000100001110011001001010010111100110010111211111121212222121212112221222111211222212111221212112221111222222112111111111111111111111", "positions_angstrom": [[0.164, 0.394, 11.078], [8.161, 1.061, 9.347], [2.056, 5.759, 9.705], [2.651, 1.291, 7.339], [5.2, 0.58, 12.454], [7.856, 9.709, 12.304], [3.804, 10.284, 12.573], [8.625, 1.405, 6.23], [9.192, 7.424, 11.992], [2.862, 2.906, 7.27], [1.826, 6.92, 8.622], [10.411, 3.842, 6.18], [6.798, 7.083, 12.9], [6.499, 3.457, 7.503], [7.624, 4.631, 7.547], [4.256, 3.054, 6.348], [7.015, 5.874, 6.723], [8.949, 10.359, 5.807], [3.988, 9.181, 13.743], [7.37, 8.236, 5.681], [9.213, 8.921, 12.676], [3.783, 0.12, 7.377], [2.909, 4.435, 10.164], [3.461, 9.398, 6.346], [7.714, 6.882, 11.551], [7.291, 8.768, 8.888], [8.755, 1.414, 7.873], [3.943, 4.515, 14.971], [0.094, 3.51, 14.75], [8.184, 4.067, 10.406], [7.83, 1.441, 14.127], [3.962, 8.001, 14.813], [2.096, 7.242, 5.476], [6.136, 8.044, 7.998], [7.091, 1.838, 5.744], [5.314, 7.129, 14.889], [9.135, 4.276, 7.093], [0.604, 6.722, 5.964], [6.324, 7.329, 6.534], [3.176, 3.6, 8.728], [0.09, 1.784, 11.864], [0.044, 9.699, 12.179], [7.723, 2.474, 10.142], [7.843, 4.937, 9.111], [9.776, 2.42, 5.598], [7.35, 7.774, 10.215], [1.668, 8.336, 9.412], [1.421, 3.504, 6.763], [3.222, 7.095, 7.799], [9.749, 4.026, 10.774], [3.409, 7.758, 6.321], [8.639, 8.682, 7.929], [7.497, 2.906, 14.718], [4.869, 7.239, 5.812], [3.395, 9.397, 11.278], [10.0, 7.893, 5.699], [8.78, 8.806, 6.28], [1.495, 0.276, 10.171], [7.026, 10.352, 9.136], [7.524, 5.206, 11.459], [0.403, 3.35, 11.697], [6.537, 3.827, 13.837], [1.832, 3.546, 11.017], [5.224, 0.85, 7.152], [3.758, 9.966, 8.838], [0.305, 3.939, 13.197], [4.128, 4.787, 11.169], [0.204, 5.249, 5.343], [0.657, 6.54, 7.581], [2.58, 9.596, 9.904], [5.748, 2.313, 6.631], [9.367, 0.338, 10.122], [3.694, 5.802, 19.434], [6.11, 2.314, 19.77], [7.836, 2.448, 23.651], [8.146, 8.867, 16.654], [7.387, 5.862, 17.957], [4.76, 4.017, 19.473], [4.925, 7.508, 19.596], [1.547, 10.026, 15.764], [3.543, 2.3, 19.841], [2.586, 5.952, 23.645], [10.196, 7.927, 19.506], [10.278, 2.45, 23.594], [9.153, 8.757, 14.314], [7.838, 5.946, 23.646], [2.579, 9.451, 23.649], [10.232, 7.703, 21.638], [8.982, 7.699, 23.224], [0.316, 8.544, 17.675], [6.396, 9.447, 22.124], [0.848, 2.369, 20.034], [8.983, 0.696, 23.226], [0.894, 6.158, 19.94], [7.509, 4.194, 21.835], [6.276, 7.67, 18.116], [8.771, 9.402, 19.592], [3.73, 0.699, 23.224], [4.982, 0.698, 21.64], [7.511, 0.695, 21.838], [2.059, 2.302, 18.389], [4.982, 7.697, 21.637], [3.73, 7.7, 23.221], [3.732, 4.2, 23.226], [9.934, 0.747, 19.521], [5.985, 9.468, 20.003], [8.631, 4.138, 17.914], [1.146, 5.952, 22.118], [7.259, 9.537, 18.254], [6.184, 5.841, 20.009], [6.396, 5.946, 22.123], [7.51, 7.699, 21.836], [4.982, 4.198, 21.641], [10.233, 0.699, 21.638], [0.86, 9.559, 20.027], [10.279, 5.951, 23.591], [7.277, 7.853, 14.956], [1.097, 4.185, 18.296], [3.669, 3.472, 17.63], [2.26, 7.703, 21.83], [2.261, 0.702, 21.833], [6.311, 9.787, 14.952], [6.395, 2.445, 22.124], [7.403, 2.564, 18.175], [1.143, 9.452, 22.119], [8.966, 6.249, 19.204], [4.491, 0.452, 19.485], [10.274, 9.452, 23.594], [1.147, 2.451, 22.121], [2.585, 2.451, 23.65], [0.487, 1.029, 17.861], [8.386, 0.781, 17.823], [6.093, 4.284, 17.996], [7.653, 6.29, 16.078], [5.021, 9.447, 23.592], [8.983, 4.196, 23.222], [5.027, 2.447, 23.598], [5.028, 5.951, 23.597], [7.831, 9.448, 23.657], [2.261, 4.201, 21.835], [3.929, 1.454, 15.525], [9.958, 4.277, 19.476], [10.233, 4.197, 21.636], [2.244, 9.136, 17.477], [0.645, 1.977, 15.077], [6.745, 0.228, 13.3], [9.852, 10.231, 16.079], [2.592, 0.756, 13.031], [2.764, 7.002, 14.435], [3.926, 8.909, 16.241], [8.984, 3.495, 15.119], [5.683, 0.344, 17.757], [5.222, 5.3, 13.083], [4.98, 0.001, 16.004], [6.54, 2.641, 16.126], [3.569, 8.926, 19.151], [2.406, 6.752, 17.1], [4.638, 3.189, 16.018], [2.449, 5.576, 15.519], [2.174, 0.975, 14.754], [8.847, 2.501, 19.725], [0.939, 4.59, 15.602], [3.022, 0.52, 18.034], [2.078, 5.745, 18.552]]}, "structure_after_r2SCAN": {"cell_angstrom": [10.5, 10.5, 29.0], "elements": "Si Si O O O O Si Si O Si Si Si O O Si O O O O O Si Si Si O Si Si O O Si Si O Si O O O O O Si Si O O O O O O O O O O O Si O Si O O O Si O O O Si O O O O O O O O Si Si O O O O O Hf Hf Hf O O O Hf O O O O O Hf O Hf O Hf O O O O Hf O O Hf O Hf Hf Hf O O Hf Hf O Hf O O O O O Hf O O O O O Hf Hf Hf O Hf O Hf O O O O O O Hf O O O O O Hf O Hf O Ga Sm O O O O O Sm Ga O O O Ga Ga Ga O O O Ga", "tags": "11101110100010000010101010011111000100001110011001001010010111100110010111211111121212222121212112221222111211222212111221212112221111222222112111111111111111111111", "positions_angstrom": [[0.157, 0.345, 11.07], [8.168, 1.037, 9.334], [2.037, 5.753, 9.704], [2.651, 1.291, 7.339], [5.203, 0.535, 12.454], [7.841, 9.64, 12.158], [3.77, 10.295, 12.507], [8.625, 1.405, 6.23], [9.216, 7.333, 11.824], [2.862, 2.906, 7.27], [1.826, 6.92, 8.622], [10.411, 3.842, 6.18], [6.824, 7.0, 12.8], [6.499, 3.457, 7.503], [7.624, 4.631, 7.547], [4.256, 3.054, 6.348], [7.015, 5.874, 6.723], [8.949, 10.359, 5.807], [3.857, 9.218, 13.723], [7.37, 8.236, 5.681], [9.168, 8.802, 12.553], [3.783, 0.12, 7.377], [2.874, 4.415, 10.134], [3.461, 9.398, 6.346], [7.724, 6.795, 11.449], [7.291, 8.768, 8.888], [8.755, 1.414, 7.873], [3.886, 4.405, 14.86], [0.036, 3.486, 14.702], [8.185, 4.007, 10.366], [7.967, 1.12, 14.22], [3.795, 7.895, 14.622], [2.096, 7.242, 5.476], [6.136, 8.044, 7.998], [7.091, 1.838, 5.744], [5.137, 7.018, 14.612], [9.135, 4.276, 7.093], [0.604, 6.722, 5.964], [6.324, 7.329, 6.534], [3.176, 3.6, 8.728], [0.079, 1.729, 11.869], [0.006, 9.637, 12.164], [7.701, 2.436, 10.123], [7.843, 4.937, 9.111], [9.776, 2.42, 5.598], [7.324, 7.725, 10.168], [1.654, 8.333, 9.405], [1.421, 3.504, 6.763], [3.222, 7.095, 7.799], [9.754, 3.949, 10.698], [3.409, 7.758, 6.321], [8.639, 8.682, 7.929], [7.498, 2.646, 14.638], [4.869, 7.239, 5.812], [3.411, 9.347, 11.247], [10.0, 7.893, 5.699], [8.78, 8.806, 6.28], [1.5, 0.255, 10.18], [7.026, 10.352, 9.136], [7.524, 5.118, 11.435], [0.386, 3.295, 11.658], [6.636, 3.426, 13.561], [1.82, 3.52, 11.005], [5.224, 0.85, 7.152], [3.758, 9.966, 8.838], [0.234, 3.895, 13.144], [4.135, 4.729, 11.083], [0.204, 5.249, 5.343], [0.657, 6.54, 7.581], [2.579, 9.58, 9.886], [5.748, 2.313, 6.631], [9.38, 0.31, 10.092], [3.178, 5.483, 19.264], [5.637, 2.077, 19.59], [7.335, 2.117, 23.381], [7.923, 8.515, 16.538], [6.91, 5.517, 17.713], [4.239, 3.714, 19.225], [4.424, 7.183, 19.305], [1.278, 9.87, 15.507], [3.07, 1.998, 19.566], [2.085, 5.622, 23.375], [9.781, 7.585, 19.205], [9.777, 2.12, 23.324], [8.98, 8.535, 14.163], [7.337, 5.616, 23.376], [2.078, 9.121, 23.378], [9.73, 7.372, 21.367], [8.481, 7.369, 22.954], [0.092, 8.088, 17.462], [5.894, 9.117, 21.854], [0.389, 2.049, 19.758], [8.482, 0.366, 22.956], [0.43, 5.819, 19.662], [7.008, 3.863, 21.564], [5.823, 7.348, 17.851], [8.328, 9.042, 19.347], [3.229, 0.368, 22.954], [4.481, 0.367, 21.369], [7.01, 0.364, 21.568], [1.592, 2.007, 18.095], [4.481, 7.366, 21.367], [3.229, 7.37, 22.951], [3.231, 3.869, 22.955], [9.494, 0.405, 19.272], [5.531, 9.129, 19.741], [8.099, 3.803, 17.734], [0.645, 5.622, 21.848], [6.851, 9.192, 18.029], [5.693, 5.485, 19.698], [5.895, 5.616, 21.853], [7.009, 7.368, 21.566], [4.481, 3.867, 21.371], [9.732, 0.368, 21.368], [0.368, 9.254, 19.787], [9.778, 5.621, 23.321], [7.123, 7.622, 14.824], [0.581, 3.885, 18.021], [3.118, 3.291, 17.399], [1.759, 7.372, 21.56], [1.76, 0.371, 21.562], [6.224, 9.622, 14.862], [5.894, 2.114, 21.854], [6.944, 2.177, 18.012], [0.642, 9.121, 21.848], [8.49, 5.939, 18.932], [4.032, 0.141, 19.231], [9.773, 9.121, 23.323], [0.646, 2.12, 21.85], [2.084, 2.121, 23.38], [0.041, 0.711, 17.61], [7.969, 0.45, 17.644], [5.521, 3.919, 17.624], [7.286, 5.951, 15.856], [4.52, 9.117, 23.321], [8.482, 3.865, 22.951], [4.526, 2.117, 23.328], [4.527, 5.621, 23.327], [7.33, 9.117, 23.386], [1.76, 3.87, 21.564], [3.78, 1.329, 15.417], [9.476, 3.964, 19.224], [9.732, 3.866, 21.365], [1.921, 8.833, 17.16], [0.701, 2.029, 15.121], [6.745, 0.062, 13.249], [9.449, 10.209, 15.76], [2.551, 0.774, 12.914], [2.558, 6.953, 14.273], [3.751, 8.713, 16.095], [8.932, 3.336, 15.058], [5.349, 0.164, 17.589], [5.302, 5.065, 12.948], [4.768, -0.176, 15.775], [6.415, 2.371, 15.913], [3.122, 8.664, 18.931], [2.295, 6.543, 16.965], [4.445, 3.076, 15.994], [2.393, 5.478, 15.332], [2.045, 0.855, 14.637], [8.388, 2.161, 19.509], [0.79, 4.669, 15.491], [2.605, 0.242, 17.778], [1.619, 5.421, 18.234]]}, "notes_on_the_results": {"known_limit": "Where our DFT code holds a lanthanide's 4f shell in the core, it uses pslibrary's PAW files with an added f projector. That projector was set by agreement with VASP, so a repeat in VASP isn't wholly independent. "}, "run_times": ["melt and quench of 2 cells with the learned potential PET-MAD, 64 runs (164 atoms): 2,119 to 5,181 s each on 4 vCPUs (AMD EPYC, Intel Xeon).", "r²SCAN relaxation in our DFT code, 128 runs (164 atoms): 123 to 855 s each on 16 vCPUs (AMD EPYC, Intel Xeon).", "HSE06 single point in our DFT code, 4 runs (164 atoms): 440 to 937 s each on 16 vCPUs (AMD EPYC, Intel Xeon)."]}